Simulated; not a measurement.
{"formula": "RbTbSe2", "space_group": "R-3m", "property": "surface energy and band edges", "of": {"face": "(1 0 -1 4)", "termination": "Se, with RbTb at 0.21 Å beneath it as cut"}, "method": {"name": "r²SCAN+rVV10 on a slab, with HSE06 for the band edges that are marked so", "program": "our DFT code", "known_error": "In our tests on ten faces, ionisation energies were on average 0.4 eV off in HSE06 and 0.8 in r²SCAN, and up to 1.1 and 1.7 too low (MgO), and seven faces' affinities 0.3 and 0.4 eV off on average, and up to 0.9 and 1.2; the surface energy is untested."}, "notes": ["The cut breaks 5.1 Rb–Se (3.40 Å) and 5.1 Tb–Se (2.89 Å) bonds per nm², for the two new faces together.", "The band edges leave out the 4f levels of Tb, which may really lie in the gap and set the ionisation energy or the affinity.", "The slab is bare and stoichiometric. A learned potential (PET-OMat) chose its cut and starting positions, from which r²SCAN+rVV10 relaxed it, with its middle held. A reconstruction may have been missed.", "The remaining notes are on the crystal's structure and ground state.", "Tb is calculated as trivalent, with its 4f electrons held in the core, so their moment and levels are left out. Its PAW file is pslibrary's, regenerated with an added f projector that was set by agreement with VASP.", "The gap in r²SCAN+rVV10 is usually too narrow, but the 4f levels that are left out, above all Pr's and Tb's, can really lie inside a wide gap, and make the real one narrower still."], "structure": {"cell": {"a": 4.207, "c": 23.691}, "sites": [["Rb", "3a", 0, 0, 0], ["Tb", "3b", 0, 0, 0.5], ["Se", "6c", 0, 0, 0.2327]], "relaxed_in": "r²SCAN+rVV10", "starting_structure": "a measured one from the Crystallography Open Database", "slab": {"atoms": 28, "thickness_A": 21.7, "surface_cell": {"a": 4.21, "b": 9.27, "gamma": 90.0}}}, "values": {"surface_energy_J_per_m2": 0.47, "ionisation_energy_eV": 4.81, "electron_affinity_eV": 2.6, "ionisation_energy_hse06_eV": 5.06, "electron_affinity_hse06_eV": 2.37, "gap_at_face_eV": 2.21, "tensile_surface_stress_averaged_over_directions_N_per_m": 0.5, "outer_atoms_move_out_from_slab_middle_A": {"Se": 0.0}}, "ground_state": {"method": "r²SCAN+rVV10", "program": "our DFT code", "energy_above_hull_meV_per_atom": 0, "magnetic_order_without_4f_moments": "none"}, "run_times": {"this_property": ["The learned potential PET-OMat, first guess at the structure, which DFT may not use (4 atoms): 10 s on 4 vCPUs (AMD EPYC).", "The learned potential PET-OMat, screening and relaxations of candidate slabs, 3 runs (at most 128 atoms): from 19 s (1 face) to 2.4 min (13 faces) on 16 vCPUs (AMD EPYC), summing to 3.1 min.", "Our DFT code, r²SCAN+rVV10 relaxation in a fixed cell, 3 runs (cell with vacuum): from 28 s (20 atoms, 8 k-points, 4 steps) to 40 s (16 atoms, 12 k-points, 4 steps) on 4 vCPUs, summing to 1.8 min.", "Our DFT code, r²SCAN+rVV10 relaxation in a fixed cell, 3 runs (cell with vacuum): from 16 s (24 atoms, 12 k-points, 4 steps) to 48 s (32 atoms, 4 k-points, 6 steps) on 16 vCPUs, summing to 94 s.", "Our DFT code, r²SCAN+rVV10 single point, 9 runs: from 7 s (4 atoms, 120 k-points) to 77 s (32 atoms, 9 k-points, cell with vacuum) on 4 vCPUs (Intel Xeon), summing to 4.6 min.", "Our DFT code, r²SCAN+rVV10 single point, 3 runs (cell with vacuum): from 12 s (32 atoms, 4 k-points) to 49 s (48 atoms, 9 k-points) on 16 vCPUs, summing to 81 s.", "Our DFT code, r²SCAN+rVV10 single point with band energies, 3 runs (cell with vacuum): from 13 s (24 atoms, 15 k-points, bands at 26 k-points) to 56 s (48 atoms, 9 k-points, bands at 20 k-points) on 16 vCPUs (AMD EPYC), summing to 96 s.", "Our DFT code, r²SCAN+rVV10 single point with band energies, 2 runs (4 atoms, bands at 1 k-point): 3 s (64 k-points) and 8 s (100 k-points) on 4 vCPUs.", "Our DFT code, HSE06 single point, 4 runs: from 14 s (4 atoms, 100 k-points) to 68 min (32 atoms, 4 k-points, cell with vacuum) on 16 vCPUs, summing to 76 min.", "Together these used 23 vCPU-hours.", "These runs were for 3 cuts of its faces together."]}}